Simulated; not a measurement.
{"material": "amorphous Hf₃₄Al₃₁Si₂₉La₆ oxynitride with 13% N", "nominal_atomic_percent": {"Al": 11.46, "Hf": 12.57, "La": 2.22, "N": 8.19, "O": 54.83, "Si": 10.72}, "how_its_cells_were_made": "The learned potential PET-MAD-S 1.6 cooled 6 melts of about 100 atoms (starting temperature 4100 to 4500 K) at 90 to 98 K/ps, with its pressure corrected to DFT's, to 45% of their starting temperature, and then to 300 K in a few ps. VASP, in r²SCAN+rVV10 without spin, then relaxed each glass's atoms and volume at 0 K. Springs kept the hot anions from pairing. So fast a quench leaves more disorder than a real glass has, and the composition may really crystallise or unmix.", "cell": "Number 2 of 6. One cell's values scatter about the glass's.", "atoms_in_the_cell": {"Al": 11, "Hf": 13, "La": 3, "N": 8, "O": 55, "Si": 10}, "structure": {"method": "A learned potential's quench, last relaxed in r²SCAN+rVV10 by our DFT code.", "cubic_cell_side_angstrom": 10.669, "positions_angstrom": {"Al": [[6.03, 7.93, 5.94], [6.8, 3.41, 8.05], [1.15, 3.34, 8.11], [6.28, 9.1, 3.14], [2.51, 8.94, 9.35], [6.46, 1.52, 1.58], [7.21, 0.67, 8.67], [0.14, 7.74, 4.87], [2.99, 8.52, 6.71], [4.81, 3.61, 3.48], [10.37, 5.23, 9.37]], "Hf": [[5.92, 9.02, 9.93], [9.23, 2.26, 6.96], [9.42, 5.71, 2.23], [8.15, 3.12, 4.17], [1.36, 0.44, 6.69], [0.98, 0.77, 0.36], [3.64, 1.12, 8.97], [9.92, 9.46, 2.35], [4.54, 6.63, 1.52], [3.82, 9.96, 1.43], [8.57, 10.15, 5.76], [9.41, 8.59, 9.91], [8.71, 2.9, 0.34]], "La": [[1.81, 4.08, 1.1], [1.21, 4.47, 4.86], [8.49, 5.77, 6.35]], "N": [[7.25, 6.3, 2.05], [2.7, 10.52, 10.37], [9.5, 7.65, 1.12], [6.18, 2.17, 3.41], [7.97, 2.33, 9.03], [2.32, 7.26, 8.03], [4.91, 5.44, 3.16], [1.53, 4.86, 9.46]], "O": [[4.94, 10.37, 3.25], [2.9, 9.95, 7.83], [4.04, 3.19, 1.93], [3.07, 1.73, 7.03], [0.63, 2.37, 6.62], [1.56, 2.74, 3.39], [1.22, 8.84, 6.32], [1.69, 7.06, 4.22], [5.98, 6.25, 6.47], [7.45, 7.73, 10.38], [9.67, 3.98, 5.23], [1.09, 8.67, 2.25], [10.21, 10.11, 0.29], [7.6, 0.71, 6.99], [1.49, 1.72, 9.01], [7.26, 5.01, 4.41], [7.85, 9.11, 2.26], [6.97, 10.29, 4.41], [2.51, 6.38, 1.64], [4.45, 8.58, 5.9], [4.19, 5.42, 8.35], [5.48, 0.11, 8.86], [5.06, 1.01, 5.64], [5.72, 8.42, 1.45], [9.94, 9.26, 4.41], [3.92, 2.71, 10.12], [0.55, 5.05, 2.61], [10.07, 0.17, 7.04], [6.31, 7.61, 4.15], [10.05, 4.0, 8.11], [0.12, 0.64, 2.51], [6.8, 5.1, 8.56], [3.57, 8.28, 2.67], [0.01, 2.51, 0.38], [9.61, 6.66, 4.05], [1.72, 0.42, 4.74], [9.5, 4.91, 0.17], [4.62, 5.13, 0.25], [0.63, 8.92, 8.9], [8.69, 3.75, 2.37], [8.15, 1.27, 1.32], [5.22, 2.75, 7.62], [2.48, 0.72, 2.07], [6.34, 3.06, 0.64], [5.45, 0.28, 0.79], [8.92, 1.45, 4.96], [7.6, 3.43, 6.47], [4.07, 3.37, 5.08], [3.89, 8.38, 10.47], [10.67, 6.83, 6.42], [10.06, 6.9, 8.74], [7.86, 9.87, 9.4], [2.13, 4.54, 7.07], [7.7, 8.42, 6.36], [5.63, 7.66, 8.52]], "Si": [[5.76, 0.74, 4.24], [4.81, 3.55, 0.52], [2.12, 7.54, 2.74], [1.47, 1.15, 3.32], [6.44, 6.05, 3.5], [5.62, 6.1, 8.05], [2.59, 5.56, 8.3], [7.75, 7.7, 1.32], [0.65, 7.7, 7.69], [4.39, 2.34, 6.29]]}}, "density": {"method": "The volume that VASP's r²SCAN+rVV10 gave after the learned potential's quench.", "known_error": "It was 4% from the measured density (root mean square) in 45 oxide glasses and dense films.", "g_per_cm3": 5.89}, "thermal_conductivity": {"method": "Calculated by the harmonic theory of Allen and Feldman, in r²SCAN+rVV10 without spin, by our plane-wave PAW DFT code. That relaxed the cell's atoms again at its volume, to 0.003 eV/Å, and found its force constants by perturbation theory, at 500 eV and Γ. They were interpolated to 4×4×4 wavevectors, with the long-ranged forces of the Born charges. A mode's diffusivity sums its couplings to the others by the heat flux, and we gave that sum's delta function a Gaussian's standard deviation of 1.3 meV, which is four spacings of the lower half of the modes. The modes have Bose–Einstein statistics, and the structure is frozen at every temperature. Anharmonicity, the long free paths of sound waves, any electrons' heat and a film's interfaces are left out.", "known_error": "It usually reads low, and it failed its check on films. For about 55 bulk oxide glasses at room temperature, it gave a median 0.8 of the measured value, and 0.65 to 1.1 for eight in ten. About a quarter of those were measured as diffusivities, which we multiplied by our own heat capacities. For 19 oxide and nitride films the median was 0.8 too, but that range was 0.5 to 1.6, and it predicted the changes between one laboratory's films no better than assuming none. In–Zn and In–Ga–Zn oxides read 0.45 to 0.75, and no oxide of Hf or Zr could be checked. Other temperatures are nearly unchecked, and the cold values can be much lower still, as Si₃N₄'s was at 100 K.", "at_300_k_w_per_m_k": 0.767, "along_x_y_and_z_at_300_k_w_per_m_k": [0.744, 0.793, 0.763], "by_temperature_w_per_m_k": {"100 K": 0.357, "150 K": 0.505, "200 K": 0.618, "250 K": 0.703, "300 K": 0.767, "400 K": 0.85, "500 K": 0.899, "600 K": 0.93}}, "dielectric_response": {"method": "Perturbation theory in r²SCAN+rVV10 by our DFT code, on a shifted 2×2×2 mesh, with the ions' part from the harmonic modes at Γ. One soft mode can dominate that part in a cell.", "known_error": "These weren't themselves checked against measurements. In 356 oxide cells both constants were a median 2% above those of a method in VASP, whose static constant erred by about 25% against measured oxides. That one was 1.6 to 1.8 times too high for five of nine films with much La or Zr, and only 0.4 to 0.6 of the four highest measured constants, those of Nb₂O₅, SrTa₂O₆, LaLuO₃ and a bismuth borate.", "electronic_dielectric_constant": 3.67, "static_dielectric_constant": 15.5, "mean_born_charges_e": {"Al": 2.82, "Hf": 4.69, "La": 4.19, "N": -2.47, "O": -2.15, "Si": 3.36}}, "run_times": ["r²SCAN+rVV10 relaxation, perturbation theory with a field and Allen–Feldman sums in our DFT code (100 atoms): 533 s on 16 vCPUs (AMD EPYC)."]}